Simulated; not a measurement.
{"formula": "Sn3TeS2", "space_group": "Immm", "property": "orbital make-up of the electronic states", "method": {"name": "r²SCAN+rVV10, with Löwdin's projections of the states", "program": "our DFT code", "known_error": "In our tests on 61 crystals, our DFT code and VASP agreed within 0.05 eV on a centre and 1 point on a share nine times in ten, but another choice of orbitals often changes a share by 10 to 60% of itself, and typically moves a centre by 0.1 eV, or by 0.3 for an early metal's d and 0.7 for a metal's p."}, "notes": ["Our DFT code projects the states on free atoms' orbitals, made orthogonal by Löwdin's method, and our own script averages over energy, so counts and shares are approximate.", "A shell's centre is the mean energy of the middle 80% of its filled states, over all its element's atoms, and its marks are the means around their 10% and 90% points. Its count includes its share of the bonds, so a formally empty shell has one too.", "Energies are from the Fermi level, and states are counted down to −17 eV. A shell may have gaps between its marks, so its centre is a mean and needn't be a level. Weight in a distant band can pull a mark far out, and the centre too.", "Densities of states are of both spins, and are converged to about 5%, except beside narrow peaks and in dips. Those at the Fermi level are averaged over about 0.1 eV, so beside a steep edge they take in its tail.", "The rest of the states lies in shells that aren't named, such as most elements' outer s, or in no orbital, as between the atoms.", "These states are calculated without spin–orbit coupling, which would split Sn 5p and Te 5p.", "The remaining notes are on the crystal's structure and ground state.", "The ground state's two gaps alone don't show whether spin–orbit coupling has inverted the bands."], "caution": "The crystal's structure or ground state is in some doubt; see the notes after the results.", "structure": {"cell": {"a": 4.209, "b": 6.024, "c": 12.608}, "sites": [["Sn", "2a", 0, 0, 0], ["Sn", "4i", 0, 0, 0.317], ["Te", "2d", 0.5, 0, 0.5], ["S", "4j", 0.5, 0, 0.1614]], "relaxed_in": "r²SCAN+rVV10", "starting_structure": "a calculated one from the Alexandria database"}, "values": {"filled_shells": {"Sn 5s": {"electrons_per_atom": 1.9, "centre_eV": -6.45, "lower_mark_eV": -9.6, "upper_mark_eV": -1.4}, "Sn 5p": {"electrons_per_atom": 1.8, "centre_eV": null, "lower_mark_eV": null, "upper_mark_eV": -1.6}, "Te 5s": {"electrons_per_atom": 1.7, "centre_eV": -11.94, "lower_mark_eV": -12.5, "upper_mark_eV": -7.3}, "Te 5p": {"electrons_per_atom": 4.3, "centre_eV": -3.54, "lower_mark_eV": -7.4, "upper_mark_eV": -1.2}, "S 3p": {"electrons_per_atom": 4.6, "centre_eV": -3.83, "lower_mark_eV": -7.0, "upper_mark_eV": -1.7}}, "states_at_the_fermi_level_per_eV_per_atom": 0.03, "mean_states_per_eV_per_atom_in_ranges_from_the_fermi_level": {"−1.5 to 0 eV": 0.31, "−0.3 to 0 eV": 0.053, "0 to 0.3 eV": 0.066, "0 to 1.5 eV": 0.39}, "shares_at_the_fermi_level_percent": {"Sn 5p": 51, "Te 5p": 12, "Sn 5s": 12, "S 3p": 10, "Te 5s": 3, "the rest": 12}, "states_at_the_fermi_level_per_eV_per_atom_of_its_element": {"Sn 5s": 0.007, "Sn 5p": 0.03, "Te 5s": 0.005, "Te 5p": 0.022, "S 3p": 0.009}}, "ground_state": {"method": "r²SCAN+rVV10", "program": "our DFT code", "energy_above_hull_meV_per_atom": 107, "magnetic_order": "none"}, "notes_on_the_results": {"notes": ["Part of Sn 5p lies far down, among the s bands, which pull its lower mark down to −12.9 eV, and can pull its centre too, which comes out at −4.88 eV, so neither is given as a value.", "Within 1.5 eV of the Fermi level the density of states, per eV and atom and averaged over about 0.1 eV, is highest (0.68) at the upper end of that range. Within 1.5 eV of the Fermi level it is lowest (0.021) at +0.05 eV.", "The remaining notes are on the crystal's structure and ground state.", "The ground state's bands, in r²SCAN+rVV10, touch or overlap only slightly, and that functional can close a real gap."]}, "run_times": {"this_property": ["Our DFT code, r²SCAN+rVV10 single point with density of states (6 atoms, 8×8×8 k-mesh, 17×17×17 k-mesh for the density of states): 31 s on 16 vCPUs (AMD EPYC)."]}}